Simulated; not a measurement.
{"formula": "Hf3NbN", "space_group": "Pm-3m", "property": "relaxed structure and formation energy", "method": {"name": "r²SCAN", "program": "dft", "known_error": "On compounds other than oxides and halides in our tests, it missed measured formation enthalpies by 0.06 eV per atom and volumes by 1.6% on average. Its competing phases and elements may have used any of our builds. Put on one zero, their energies agreed within 0.13 meV per atom in nine of ten, but about one magnetic run in fifty ended in another state."}, "notes": ["A learned potential took the relaxation's first steps, and DFT finished it. No distortion of lower symmetry was looked for, except any that an order of spins or orbitals brings, so the crystal may be unstable against one.", "The values with spin–orbit coupling rest on a further run, with no atom moved. All the others leave it out.", "The hull is built from a list of measured and predicted phases of these elements, in the same method. Most of those were relaxed by a learned potential and then loosely by DFT, which in a few left the potential's cell as it was.", "In our tests the cohesive energies of 22 transition metals missed by 0.4 eV per atom on average, and a compound carries its elements' errors in proportion.", "The states at the Fermi level are averaged over about 0.1 eV.", "The formation energy is relative to hcp Hf, bcc Nb and N₂ molecules.", "Our list of phases has no other structure of this formula, so none was compared."], "values": {"formation_energy_eV_per_atom": -0.774, "energy_above_hull_meV_per_atom": 67, "cohesive_energy_eV_per_atom": 6.84, "band_gap_eV": 0.0, "states_at_fermi_level_per_eV_per_atom": 0.51, "unenhanced_sommerfeld_coefficient_mJ_per_K2_per_mol_of_atoms": 1.21, "density_g_per_cm3": 12.14, "volume_Å3_per_atom": 17.57, "magnetic_order": "none", "formation_energy_with_spin_orbit_eV_per_atom": -0.778, "band_gap_with_spin_orbit_eV": 0.0, "states_at_fermi_level_with_spin_orbit_per_eV_per_atom": 0.51, "dimensions_of_bonding": 3, "is_polar": false, "nearest_neighbours_Å": {"Hf–N": 2.22, "Hf–Nb": 3.14}, "neighbours": {"Hf": "2 N at 2.22 Å (180° apart), 8 Hf at 3.14 Å and 4 Nb at 3.14 Å", "Nb": "12 Hf at 3.14 Å [cuboctahedron]", "N": "6 Hf at 2.22 Å [NHf₆ octahedron]"}, "lowest_mixture_of_other_formulas": [{"formula": "Hf3N", "space_group": "P6_322", "share_of_atoms": 0.8, "formation_energy_eV_per_atom": -1.051, "structure_is_from": "Alexandria"}, {"formula": "Nb", "share_of_atoms": 0.2}], "energy_above_that_mixture_meV_per_atom": 67}, "structure": {"cell": {"a": 4.446}, "sites": [["Hf", "3c", 0, 0.5, 0.5], ["Nb", "1a", 0, 0, 0], ["N", "1b", 0.5, 0.5, 0.5]], "relaxed_in": "r²SCAN", "before_relaxation": {"source": "a calculated one from the Alexandria database", "space_group": "Pm-3m", "cell": {"a": 4.456}, "sites": [["Hf", "3c", 0, 0.5, 0.5], ["Nb", "1a", 0, 0, 0], ["N", "1b", 0.5, 0.5, 0.5]]}}, "notes_on_the_results": {"notes": ["No lower state came from starting with parallel or opposed spins."]}, "run_times": {"relaxation_and_ground_state": ["The learned potential PET-MAD, first guess at the structure, which DFT may not use (5 atoms): 10 s on 4 vCPUs (AMD EPYC).", "r²SCAN single point, 10 runs: from 5 s (5 atoms, 500 k-points, light settings) to 24 s (10 atoms, 216 k-points, spin-polarised, light settings) on 4 vCPUs, summing to 1.7 min.", "r²SCAN relaxation (5 atoms, 500 k-points, 5 steps): 9 s on 4 vCPUs (AMD EPYC).", "r²SCAN single point with band energies (5 atoms, 500 k-points, bands at 118 k-points): 8 s on 4 vCPUs (AMD EPYC).", "r²SCAN single point with density of states (5 atoms, 256 k-points, 2,048-point k-mesh for the density of states): 10 s on 4 vCPUs (AMD EPYC).", "r²SCAN+SOC single point with density of states (5 atoms, 256 k-points, 2,048-point k-mesh for the density of states): 11 s on 16 vCPUs (AMD EPYC).", "Together these used 12 vCPU-minutes."]}}